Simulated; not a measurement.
{"material": "amorphous Ga₁₉Ge₁₄Te₆₇", "nominal_atomic_percent": {"Ga": 19.0, "Ge": 14.0, "Te": 67.0}, "how_its_cells_were_made": "A learned potential (a NEP) cooled 6 melts of about 100 atoms (starting temperature 1200 K) at 0.7 K/ps, under 0.3 GPa, and another, PET-MAD, annealed them. VASP, in r²SCAN+rVV10 without spin, then relaxed each glass's atoms and volume at 0 K. The melts were cooled under a load, which was chosen to bring six trial glasses near their measured densities. So fast a quench leaves more disorder than a real glass has, and the composition may really crystallise or unmix.", "cell": "Number 1 of 6. One cell's values scatter about the glass's.", "atoms_in_the_cell": {"Ga": 18, "Ge": 14, "Te": 65}, "structure": {"method": "A learned potential's quench, last relaxed in r²SCAN+rVV10 by our DFT code.", "cubic_cell_side_angstrom": 14.765, "positions_angstrom": {"Ga": [[6.65, 13.56, 0.62], [0.38, 3.03, 2.73], [10.12, 7.12, 10.77], [6.32, 6.55, 8.17], [8.26, 13.51, 11.87], [5.34, 14.69, 7.49], [10.65, 1.65, 11.46], [14.54, 4.02, 7.25], [14.69, 14.62, 11.55], [6.67, 9.21, 5.72], [10.69, 4.2, 8.23], [1.0, 7.56, 10.24], [5.57, 5.64, 0.51], [1.33, 6.66, 6.18], [6.78, 2.15, 13.55], [12.67, 11.56, 5.68], [4.44, 4.97, 11.06], [2.06, 13.46, 8.57]], "Ge": [[12.97, 8.93, 12.61], [10.07, 8.85, 7.14], [9.88, 13.13, 7.98], [2.0, 4.98, 13.99], [10.85, 7.01, 14.6], [14.58, 10.63, 12.03], [10.6, 14.14, 4.25], [1.01, 13.73, 0.32], [0.32, 9.12, 1.04], [4.11, 14.03, 11.46], [2.76, 7.4, 13.53], [14.31, 13.54, 2.83], [7.96, 2.0, 5.66], [8.13, 7.85, 2.29]], "Te": [[10.57, 13.89, 10.65], [8.77, 8.61, 14.65], [12.77, 2.64, 8.52], [1.11, 9.26, 6.49], [3.47, 0.85, 9.18], [5.18, 12.18, 13.63], [9.51, 1.82, 14.0], [2.31, 12.71, 6.04], [14.08, 6.65, 12.02], [13.5, 12.75, 13.05], [13.77, 1.81, 14.43], [4.52, 8.47, 7.24], [7.5, 7.47, 10.45], [13.73, 9.34, 4.76], [11.79, 11.05, 8.06], [14.38, 13.67, 5.6], [8.37, 0.48, 3.44], [1.48, 5.59, 8.6], [7.74, 11.62, 6.29], [0.45, 10.07, 9.51], [9.2, 13.85, 14.37], [4.55, 0.42, 5.04], [5.41, 12.07, 7.87], [3.2, 11.78, 10.31], [13.72, 5.65, 5.4], [10.57, 5.26, 12.58], [11.43, 6.78, 8.53], [3.63, 7.6, 11.06], [6.25, 9.59, 3.07], [1.07, 6.9, 2.03], [5.54, 1.13, 0.8], [11.18, 5.68, 2.04], [1.83, 9.93, 13.7], [3.61, 3.98, 0.97], [3.76, 6.5, 5.24], [2.48, 3.86, 4.11], [12.51, 9.34, 0.42], [7.75, 0.85, 7.94], [13.29, 2.27, 11.71], [7.12, 5.46, 2.57], [5.33, 4.24, 8.73], [10.69, 9.55, 11.6], [1.54, 0.64, 2.47], [4.74, 8.08, 0.26], [7.12, 11.2, 11.87], [9.62, 3.98, 5.81], [8.13, 9.75, 8.88], [7.12, 12.42, 2.97], [2.18, 0.4, 13.02], [2.22, 3.73, 11.73], [1.29, 10.69, 2.95], [6.49, 4.74, 12.9], [12.88, 2.92, 3.98], [14.36, 13.87, 9.11], [11.35, 0.22, 6.56], [10.83, 11.61, 3.8], [7.92, 6.93, 6.11], [9.19, 3.5, 10.3], [3.04, 12.24, 1.44], [6.51, 0.69, 11.34], [14.48, 4.63, 0.57], [5.68, 2.96, 4.92], [12.2, 0.52, 2.49], [10.45, 7.76, 3.62], [1.62, 2.41, 6.35]]}}, "density": {"method": "The volume that VASP's r²SCAN+rVV10 gave after the learned potential's quench.", "known_error": "It was about 4% under the measured density in 32 chalcogenide glasses and films.", "g_per_cm3": 5.45}, "thermal_conductivity": {"method": "Calculated by the harmonic theory of Allen and Feldman, in r²SCAN+rVV10 without spin, by our plane-wave PAW DFT code. That relaxed the cell's atoms again at its volume, to 0.003 eV/Å, and found its force constants by perturbation theory, at 420 eV and Γ. They were interpolated to 4×4×4 wavevectors. The long-ranged forces of the Born charges are left out in this cell, where the filled and empty levels at that k-point, which may be a defect's, lie within 0.5 eV, and the levels there are smeared by 0.05 eV. A mode's diffusivity sums its couplings to the others by the heat flux, and we gave that sum's delta function a Gaussian's standard deviation of 0.31 meV, which is four spacings of the lower half of the modes. The modes have Bose–Einstein statistics, and the structure is frozen at every temperature. Anharmonicity, the long free paths of sound waves, any electrons' heat and a film's interfaces are left out.", "known_error": "It usually reads low, and it failed its check on changes. For about 35 chalcogenide glasses and films at room temperature, it gave a median of about 0.75 of the measured value, and 0.6 to 1.15 for eight in ten. Most bulk selenides read about 0.7, as did Ge₂Sb₂Te₅, the best-measured film, while one laboratory's films and two Te-rich glasses mostly read high. It followed the changes among bulk Ge–Ga–Se glasses, but among like tellurides it did worse than assuming none. Other temperatures are unchecked, and many such glasses soften or crystallise below 600 K.", "at_300_k_w_per_m_k": 0.144, "along_x_y_and_z_at_300_k_w_per_m_k": [0.145, 0.132, 0.154], "by_temperature_w_per_m_k": {"100 K": 0.135, "150 K": 0.14, "200 K": 0.142, "250 K": 0.143, "300 K": 0.144, "400 K": 0.144, "500 K": 0.145, "600 K": 0.145}}, "run_times": ["r²SCAN+rVV10 relaxation, perturbation theory and Allen–Feldman sums in our DFT code (97 atoms): 3,370 s on 16 vCPUs (AMD EPYC)."]}